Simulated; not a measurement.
{"material": "amorphous SiO₂/largely crystalline HfO₂ with an oxide layer of 50% Eu and 50% Zr", "family": "dipole layers between amorphous silica and largely crystalline hafnia", "design": {"dopant": "Zr", "codopant": "Eu", "share": 50}, "added_cations_1e14_per_cm2": {"Eu": 3.63, "Zr": 3.63}, "method": "Learned potentials made this structure. NEP89 quenched the two films, and PET-MAD relaxed them, and then, with every mass set to 25 u, melted the middle of the stack at 5000 K, held it at 3200 K for 4.5 ps, cooled it to 1400 K in 9 ps and then to 100 K, and relaxed it. r²SCAN in VASP at 420 eV (PAW, Γ point, dipole correction) then relaxed it for up to 12 steps, towards 0.12 eV/Å. Atoms tagged 0 stayed where the potentials put them, and those tagged 2 moved as one body. A threshold shift is the vacuum step of a blank, which is the same stack with a layer of HfO₂, less this stack's. The learned potential is poor for open 4f shells, so it melted Y in place of Eu, and only the DFT relaxation tells the two apart. There Eu is trivalent, with its 4f electrons held in the core, so their levels are left out of the gap. Our DFT code has no PAW file of Eu, Gd or Yb with 4f in the core, so VASP calculated these cells. The undoped ones are our DFT code's.", "check_against_measurements": "This method missed its check: for six elements, differences between mean shifts were 0.32 V off, where 0.25 was allowed and predicting no change gives 0.44. That supports a large change's direction, and not its size. The other quantities are unchecked. No measured shift was compared for Eu. No measured shift was compared for Zr.", "limits": "There is no silicon channel, gate metal or fixed charge, and the layer was put at the interface by hand. The potentials have no explicit long-range electrostatics. PET-MAD's energies favour large dipoles more than r²SCAN's do, so it probably exaggerates differences between layers. The slab's free faces can set its gap. The melt's height is fixed by an assumed volume for each oxide, which the added thickness mostly repeats.", "note": "This is one small glass. Its step scatters from glass to glass by 0.6 to 1.2 V, depending on the layer, so only the mean of many is a prediction. A state's shares are of its weight inside VASP's PAW spheres, and another division would give other shares.", "zero_of_the_shifts": "The blank only adds HfO₂ to HfO₂, which should shift nothing, yet its vacuum step lies 0.26 ± 0.05 V from that of the stack with no layer, for an unknown cause. So the zero of these shifts is unsure by about that much, and those from the blank were mostly more negative than the measured ones.", "threshold_shift_of_all_cells_V": {"mean": -0.274, "standard_error": 0.07, "cells": 127, "mean_from_the_stack_with_no_layer": -0.013}, "r2SCAN": {"vacuum_step_hafnia_less_silica_eV": -1.048, "slab_gap_eV": 4.388, "highest_filled_state_shares": {"O": 0.89, "Si": 0.0, "Hf": 0.05, "Zr": 0.01, "Eu": 0.06}, "lowest_empty_state_shares": {"O": 0.14, "Si": 0.0, "Hf": 0.76, "Zr": 0.1, "Eu": 0.01}, "threshold_shift_V": 0.022, "largest_force_left_eV_per_angstrom": 0.112, "dopants": {"Eu": {"effective_coordination_number": 5.45, "oxygen_bond_angstrom": 2.319, "share_of_its_oxygens_on_Si": 0.39, "share_of_its_oxygens_on_Hf": 0.5}, "Zr": {"effective_coordination_number": 5.33, "oxygen_bond_angstrom": 2.081, "share_of_its_oxygens_on_Si": 0.22, "share_of_its_oxygens_on_Hf": 0.67}}, "Si_O_Si_bridges": 42, "oxygens_on_one_Si": 12, "O_O_bonds": 0}, "structure_from_the_learned_potentials": {"cell_angstrom": [10.5, 10.5, 29.0], "elements": "O Si O Si O O O O O O Si O Si O O O O Si O Si O O O Si O O Si O O O O Si Si Si O O Si O Si O O O O O O O Si Si Si O Si O Si Si O Si O O O O Si O Si Si O O O O O O Si O O Hf O O O O O O O Hf O O Hf O O Hf Hf Hf Hf O O O O O Hf O O O O O Hf O Hf Hf Hf O Hf O Hf Hf O O O Hf O Hf Hf O O O O Hf O O O O O O Hf O O Hf O O Hf O O Hf Hf O O O Zr Eu O Eu O Zr O Zr O O Eu O O O O O O O O O Zr Eu", "tags": "1000110001011011010110111001100111110001110011100010011110000100000001001121121222111222111222112121122121211221121121122122122221122211211222111111111111111111111111", "positions_angstrom": [[1.058, 3.366, 10.238], [8.499, 0.38, 6.331], [6.005, 5.307, 7.923], [9.253, 5.872, 6.866], [6.31, 5.41, 18.12], [7.095, 3.435, 9.605], [2.183, 1.842, 8.112], [8.112, 10.235, 7.774], [0.698, 2.908, 6.192], [6.465, 8.879, 9.196], [9.8, 2.844, 7.039], [0.429, 6.948, 10.095], [0.982, 2.039, 9.262], [5.594, 0.103, 7.305], [0.649, 5.292, 12.254], [8.674, 1.244, 10.559], [1.512, 9.627, 7.78], [6.632, 7.942, 10.516], [10.091, 1.973, 8.375], [9.517, 7.582, 9.567], [4.565, 4.268, 9.829], [7.318, 10.379, 5.319], [6.353, 0.954, 9.63], [4.583, 5.464, 10.943], [0.536, 7.788, 16.511], [7.854, 5.862, 6.034], [1.434, 7.113, 6.017], [2.304, 1.683, 17.844], [2.668, 8.27, 9.772], [1.994, 0.681, 5.751], [9.397, 4.352, 7.405], [1.938, 7.181, 10.754], [9.828, 0.088, 10.681], [0.926, 3.734, 11.862], [9.922, 10.17, 12.256], [3.362, 9.691, 18.153], [5.011, 2.874, 6.116], [5.503, 6.865, 5.816], [4.252, 7.87, 5.824], [8.23, 7.288, 10.571], [2.078, 5.953, 14.392], [0.782, 0.799, 10.33], [9.069, 6.907, 8.13], [4.816, 9.271, 5.108], [9.658, 9.227, 9.771], [3.029, 5.955, 10.918], [6.294, 3.643, 12.893], [2.5, 8.381, 8.172], [2.096, 2.129, 6.507], [8.59, 2.023, 6.309], [4.622, 9.126, 19.036], [5.71, 4.23, 5.535], [5.738, 3.947, 8.8], [1.054, 6.53, 13.306], [5.139, 4.712, 12.309], [7.243, 2.028, 10.445], [1.706, 7.673, 12.277], [1.685, 7.072, 7.636], [0.053, 6.23, 5.898], [9.991, 10.393, 6.025], [1.025, 9.971, 6.25], [5.578, 6.683, 10.532], [6.66, 10.376, 8.487], [6.28, 5.552, 6.322], [3.852, 8.416, 7.291], [5.303, 1.534, 5.234], [3.381, 3.003, 6.082], [5.571, 2.79, 7.661], [1.128, 8.597, 5.422], [2.168, 3.065, 12.66], [5.718, 0.02, 5.682], [2.946, 6.941, 5.331], [9.869, 2.988, 18.043], [8.465, 9.452, 18.776], [6.372, 9.234, 22.072], [1.538, 3.507, 15.986], [2.218, 7.343, 18.295], [6.369, 3.988, 22.074], [8.113, 0.232, 20.286], [8.122, 3.661, 23.884], [8.121, 8.913, 23.885], [4.619, 5.102, 22.367], [2.715, 1.3, 14.578], [1.341, 0.04, 20.1], [9.875, 1.701, 19.794], [9.87, 9.236, 22.069], [1.128, 1.219, 23.832], [8.12, 10.35, 22.359], [0.565, 1.957, 16.778], [2.597, 1.671, 19.811], [8.129, 4.135, 18.276], [9.873, 1.261, 21.878], [4.622, 1.219, 23.831], [2.868, 3.989, 22.074], [1.359, 10.397, 16.385], [4.796, 9.76, 15.778], [4.622, 10.349, 22.36], [4.957, 10.369, 20.069], [1.119, 3.659, 23.892], [6.647, 8.755, 11.88], [3.996, 4.894, 16.251], [6.371, 6.512, 21.882], [2.87, 7.765, 23.464], [10.257, 8.422, 19.161], [2.87, 2.512, 23.459], [4.643, 4.054, 17.957], [9.871, 2.515, 23.46], [6.482, 2.891, 17.952], [9.232, 3.695, 14.4], [1.116, 8.912, 23.886], [1.12, 5.1, 22.367], [9.701, 6.584, 19.745], [5.899, 8.485, 18.213], [2.873, 1.266, 21.872], [7.701, 8.012, 14.775], [2.868, 6.228, 19.783], [4.616, 3.659, 23.888], [6.254, 6.694, 19.682], [1.262, 9.16, 18.017], [9.874, 3.984, 22.073], [8.114, 1.222, 23.829], [0.971, 5.678, 20.263], [1.127, 6.472, 23.836], [1.119, 10.352, 22.359], [7.943, 7.838, 19.919], [2.875, 6.515, 21.88], [2.869, 9.24, 22.077], [9.87, 6.511, 21.882], [8.122, 6.471, 23.837], [8.083, 2.708, 19.832], [6.39, 1.49, 19.571], [6.369, 1.262, 21.873], [4.622, 8.909, 23.885], [6.372, 7.763, 23.464], [8.34, 8.451, 17.092], [8.08, 5.296, 20.132], [9.871, 7.768, 23.461], [4.377, 7.788, 19.948], [4.513, 2.269, 16.494], [6.369, 2.514, 23.457], [8.123, 5.101, 22.364], [4.621, 6.469, 23.842], [9.985, 0.351, 18.223], [4.532, 2.45, 19.498], [6.693, 9.294, 16.108], [8.521, 8.473, 12.852], [6.932, 0.353, 17.87], [3.363, 3.511, 14.619], [9.303, 5.855, 17.857], [9.356, 7.076, 15.891], [10.184, 7.295, 13.808], [3.367, 0.52, 16.306], [9.967, 5.215, 15.317], [5.631, 2.99, 14.232], [1.859, 5.646, 16.607], [7.689, 4.338, 13.288], [4.721, 5.286, 20.204], [6.603, 2.392, 11.883], [1.038, 2.73, 20.18], [2.814, 4.686, 18.519], [7.305, 0.43, 15.189], [7.984, 3.448, 16.013], [10.102, 1.862, 14.97], [10.17, 2.938, 12.574], [6.529, 2.058, 15.98], [0.903, 1.188, 13.371]]}, "structure_after_r2SCAN": {"cell_angstrom": [10.5, 10.5, 29.0], "elements": "O Si O Si O O O O O O Si O Si O O O O Si O Si O O O Si O O Si O O O O Si Si Si O O Si O Si O O O O O O O Si Si Si O Si O Si Si O Si O O O O Si O Si Si O O O O O O Si O O Hf O O O O O O O Hf O O Hf O O Hf Hf Hf Hf O O O O O Hf O O O O O Hf O Hf Hf Hf O Hf O Hf Hf O O O Hf O Hf Hf O O O O Hf O O O O O O Hf O O Hf O O Hf O O Hf Hf O O O Zr Eu O Eu O Zr O Zr O O Eu O O O O O O O O O Zr Eu", "tags": "1000110001011011010110111001100111110001110011100010011110000100000001001121121222111222111222112121122121211221121121122122122221122211211222111111111111111111111111", "positions_angstrom": [[1.004, 3.394, 10.159], [8.499, 0.38, 6.331], [6.005, 5.307, 7.923], [9.253, 5.872, 6.866], [6.083, 4.953, 17.853], [7.108, 3.432, 9.582], [2.183, 1.842, 8.112], [8.112, 10.235, 7.774], [0.698, 2.908, 6.192], [6.452, 8.878, 9.181], [9.8, 2.844, 7.039], [0.44, 6.914, 10.049], [0.981, 2.041, 9.245], [5.594, 0.103, 7.305], [0.585, 5.268, 12.145], [8.667, 1.187, 10.448], [1.512, 9.627, 7.78], [6.664, 7.942, 10.511], [10.091, 1.973, 8.375], [9.518, 7.558, 9.567], [4.574, 4.283, 9.836], [7.318, 10.379, 5.319], [6.318, 0.961, 9.606], [4.603, 5.452, 10.99], [0.13, 7.402, 16.324], [7.854, 5.862, 6.034], [1.434, 7.113, 6.017], [1.989, 1.246, 17.545], [2.658, 8.258, 9.776], [1.994, 0.681, 5.751], [9.397, 4.352, 7.405], [1.916, 7.166, 10.764], [9.812, 0.017, 10.538], [0.873, 3.722, 11.786], [9.882, 10.06, 12.086], [3.021, 9.204, 17.917], [5.011, 2.874, 6.116], [5.503, 6.865, 5.816], [4.252, 7.87, 5.824], [8.215, 7.31, 10.523], [1.8, 5.945, 14.356], [0.774, 0.795, 10.314], [9.069, 6.907, 8.13], [4.816, 9.271, 5.108], [9.706, 9.202, 9.598], [3.059, 5.986, 10.989], [6.27, 3.502, 12.892], [2.5, 8.381, 8.172], [2.096, 2.129, 6.507], [8.59, 2.023, 6.309], [4.281, 8.632, 18.786], [5.71, 4.23, 5.535], [5.738, 3.947, 8.8], [0.821, 6.524, 13.233], [5.139, 4.596, 12.323], [7.26, 2.009, 10.384], [1.56, 7.668, 12.264], [1.685, 7.072, 7.636], [0.053, 6.23, 5.898], [9.991, 10.393, 6.025], [1.025, 9.971, 6.25], [5.618, 6.666, 10.617], [6.66, 10.376, 8.487], [6.28, 5.552, 6.322], [3.852, 8.416, 7.291], [5.303, 1.534, 5.234], [3.381, 3.003, 6.082], [5.571, 2.79, 7.661], [1.128, 8.597, 5.422], [2.133, 2.981, 12.484], [5.718, 0.02, 5.682], [2.946, 6.941, 5.331], [9.664, 2.471, 17.786], [8.264, 8.963, 18.506], [6.065, 8.747, 21.752], [1.125, 2.909, 15.485], [1.905, 6.839, 18.013], [6.062, 3.5, 21.754], [7.795, -0.278, 19.972], [7.815, 3.174, 23.564], [7.815, 8.425, 23.565], [4.313, 4.614, 22.047], [2.722, 0.83, 14.245], [0.952, -0.302, 19.827], [9.68, 1.206, 19.512], [9.563, 8.748, 21.749], [0.821, 0.732, 23.512], [7.813, 9.863, 22.039], [0.245, 1.361, 16.475], [2.308, 1.271, 19.512], [7.914, 3.616, 18.029], [9.567, 0.773, 21.558], [4.315, 0.732, 23.511], [2.561, 3.501, 21.754], [1.117, 9.936, 16.048], [4.437, 9.165, 15.55], [4.315, 9.862, 22.04], [4.663, 9.888, 19.778], [0.812, 3.172, 23.572], [6.609, 8.858, 11.817], [3.702, 4.389, 16.131], [6.064, 6.024, 21.562], [2.563, 7.278, 23.144], [10.008, 7.958, 18.937], [2.563, 2.025, 23.139], [4.415, 3.622, 17.826], [9.564, 2.027, 23.14], [6.226, 2.44, 17.74], [9.178, 3.266, 14.304], [0.809, 8.425, 23.566], [0.814, 4.612, 22.046], [9.413, 6.106, 19.457], [5.564, 8.006, 17.954], [2.566, 0.778, 21.552], [7.272, 7.477, 14.616], [2.552, 5.722, 19.479], [4.31, 3.172, 23.568], [5.984, 6.224, 19.397], [0.954, 8.639, 17.675], [9.567, 3.497, 21.753], [7.807, 0.735, 23.509], [0.67, 5.202, 19.967], [0.82, 5.984, 23.516], [0.812, 9.864, 22.039], [7.669, 7.348, 19.61], [2.568, 6.028, 21.56], [2.562, 8.752, 21.757], [9.563, 6.024, 21.562], [7.816, 5.984, 23.517], [7.852, 2.186, 19.556], [6.135, 1.005, 19.305], [6.062, 0.774, 21.553], [4.315, 8.422, 23.565], [6.065, 7.276, 23.144], [8.001, 7.92, 16.894], [7.805, 4.81, 19.86], [9.564, 7.28, 23.141], [4.067, 7.281, 19.679], [4.362, 1.695, 16.259], [6.062, 2.027, 23.137], [7.816, 4.614, 22.044], [4.314, 5.981, 23.521], [9.723, -0.153, 17.873], [4.27, 1.968, 19.252], [6.295, 8.686, 15.954], [8.191, 8.978, 13.218], [6.653, -0.088, 17.536], [3.331, 3.053, 14.429], [9.062, 5.331, 17.611], [8.994, 6.639, 15.588], [9.882, 7.208, 13.693], [3.118, 0.03, 16.025], [9.833, 4.859, 15.137], [5.608, 2.671, 14.134], [1.426, 5.122, 16.371], [7.656, 4.154, 13.367], [4.446, 4.788, 19.853], [6.651, 2.312, 11.839], [0.76, 2.314, 19.925], [2.509, 4.121, 18.323], [7.056, -0.227, 14.873], [7.853, 2.882, 15.874], [9.779, 1.263, 14.652], [10.136, 2.875, 12.485], [6.377, 1.495, 15.824], [0.894, 0.988, 13.069]]}, "run_times": ["melt and quench of 2 cells with the learned potential PET-MAD, 64 runs (166 atoms): 3,130 to 5,239 s each on 4 vCPUs (AMD EPYC, Intel Xeon).", "r²SCAN relaxation in VASP, 128 runs (166 atoms): 823 to 12,157 s each on 16 vCPUs (AMD EPYC, Intel Xeon).", "HSE06 single point in VASP, 4 runs (166 atoms): 1,653 to 2,322 s each on 16 vCPUs (AMD EPYC, Intel Xeon)."]}